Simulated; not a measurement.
{"formula": "CaY2Mg9", "space_group": "R-3m", "property": "plasma frequency and Fermi velocity", "method": {"name": "r²SCAN", "program": "The DFT code and BoltzTraP2 26.3.1", "known_error": "In our tests on 28 metals, its plasma frequencies missed the measured ones by 13% in the median and were mostly too high, most of all in the magnets Fe and FeSn, at 1.7 and 2.6 times the measured."}, "notes": ["BoltzTraP2 interpolated the bands from 1248 irreducible k-points. The sums over the Fermi surface are at 300 K, without spin–orbit coupling. The plasma frequency is Drude's, unscreened. All electrons are taken to have one mean free path λ, which isn't calculated. Correlations that make electrons heavier are left out.", "These are the figures of the magnetic order that is given, and can change much with that order."], "caution": "The crystal's structure or ground state is in some doubt; see the notes after the results.", "structure": {"cell": {"a": 6.086, "c": 29.463}, "sites": [["Ca", "3a", 0, 0, 0], ["Y", "6c", 0, 0, 0.1461], ["Mg", "3b", 0, 0, 0.5], ["Mg", "6c", 0, 0, 0.3344], ["Mg", "18h", 0.1642, 0.8358, 0.2483]], "relaxed_in": "r²SCAN", "starting_structure": "a calculated one from the Alexandria database"}, "values": {"plasma_frequency_eV": 3.55, "rms_fermi_velocity_1e5_m_per_s": 4.14, "resistivity_times_mean_free_path_1e-16_ohm_m2": 17.6, "lowest_plasma_frequency_eV": 3.47, "highest_plasma_frequency_eV": 3.6, "resistivity_times_mean_free_path_along_best_axis_1e-16_ohm_m2": 17.2, "resistivity_times_mean_free_path_along_worst_axis_1e-16_ohm_m2": 18.7, "spin_polarisation_of_current_percent": -16}, "ground_state": {"method": "r²SCAN", "program": "dft", "energy_above_hull_meV_per_atom": 30, "magnetic_order": "ferromagnetic", "kind_of_order_is_decided_in_this_method": false}, "notes_on_the_results": {"notes": ["The plasma frequency is 3.60 eV in the ab plane and 3.47 along c, with a root mean square of 3.55.", "The resistivity times λ is 17.2 × 10⁻¹⁶ Ω m² in the ab plane and 18.7 along c, with a harmonic mean of 17.6.", "The mean plasma frequency is 2.31 eV for the majority spin and 2.70 eV for the minority spin, which add in squares. In these sums the two spins have 0.42 and 0.32 states per eV and atom, with root-mean-square velocities of 3.55 and 4.81 × 10⁵ m/s. With one relaxation time, the current's spin polarisation is 16%, in favour of the minority spin.", "The remaining notes are on the crystal's structure and ground state.", "The magnetic order is undecided, since the lowest states are too close to rank with confidence. DFT often gives a metal weak moments that the real one lacks, so this one's may not be real."]}, "run_times": {"this_property": ["r²SCAN single point with band energies, 10 runs (12 atoms, 256 k-points, spin-polarised): from 18 s (bands at 35 k-points) to 52 s (bands at 624 k-points) on 16 vCPUs (AMD EPYC), summing to 5.7 min.", "BoltzTraP2, band interpolation and Boltzmann transport, 5 runs (12 atoms, 16 bands): from 5 s (35 irreducible k-points) to 14 s (1,248 irreducible k-points) on 4 vCPUs (AMD EPYC), summing to 39 s.", "Together these used 93 vCPU-minutes."]}}